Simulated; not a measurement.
{"formula": "MnPt9Ge2", "space_group": "P4/mmm", "property": "magnetic ground state among collinear orders", "method": {"name": "r²SCAN", "program": "dft", "known_error": "On metals of V to Ni other than oxides and halides in our tests, it told rightly whether a magnet has a net moment or is an antiferromagnet in 82 of 96, made strong magnets' net moments 14% too large on average, and gave moments to 13 of 22 that have no magnetic order. Its competing phases and elements may have used any of our builds. Put on one zero, their energies agreed within 0.13 meV per atom in nine of ten, but about one magnetic run in fifty ended in another state."}, "notes": ["The moments are spins alone, and a site's is that within a sphere whose radius is about 0.4 of its atom's shortest bond.", "A label such as Pt4 counts that element's sites, in the structure's order.", "The values with spin–orbit coupling rest on a further run, with no atom moved and the spins started along c. All the others leave it out.", "Plain r²SCAN's moments in the antiferromagnetic metals that we tested were about right where the measured ones are large, but 1 to 2 μB too high where those are about 2 μB or less. Plain r²SCAN also gives moments, small or large, to many metals that have no magnetic order."], "caution": "Some of these results are doubtful; see the notes after them.", "values": {"magnetic_order": "antiferromagnetic", "kind_of_order_is_decided_in_this_method": true, "net_moment_μB_per_formula_unit": 0.0, "site_moments_μB": {"Mn": [4.2, -4.2], "Pt4": [0.04, -0.04, 0.0]}, "with_spin_orbit": {"sizes_of_spin_moments_μB": {"Mn": 4.18}}, "without_it_on_the_same_k_points": {"sizes_of_spin_moments_μB": {"Mn": 4.2}}, "list_of_orders": [{"order": "the ground state's order (spins opposed in half of the Mn–Mn pairs at 3.92 Å and none at 11.83 Å)", "energy_meV_per_magnetic_atom": -10.9}, {"order": "spins opposed in half of the Mn–Mn pairs at 3.92 Å and all at 11.83 Å", "energy_meV_per_magnetic_atom": -10.4}, {"order": "spins opposed in none of the Mn–Mn pairs at 3.92 Å and all at 11.83 Å", "energy_meV_per_magnetic_atom": -0.7}, {"order": "parallel spins", "energy_meV_per_magnetic_atom": 0}, {"order": "spins opposed in all of the Mn–Mn pairs at 3.92 Å and all at 11.83 Å", "energy_meV_per_magnetic_atom": 45}]}, "structure": {"cell": {"a": 3.917, "c": 11.832}, "sites": [["Mn", "1a", 0, 0, 0], ["Pt", "1c", 0.5, 0.5, 0], ["Pt", "2e", 0, 0.5, 0.5], ["Pt", "2h", 0.5, 0.5, 0.3352], ["Pt", "4i", 0, 0.5, 0.1662], ["Ge", "2g", 0, 0, 0.3253]], "relaxed_in": "r²SCAN", "starting_structure": "a calculated one from the Alexandria database"}, "ground_state": {"method": "r²SCAN", "program": "dft", "energy_above_hull_meV_per_atom": 65}, "notes_on_the_results": {"notes": ["By their coarse meshes of k-points, the list's energies can be several meV off.", "Spins are opposed in half of the Mn–Mn pairs at 3.92 Å and in all at 5.54 Å. The spins form alternating (100) layers, 3.9 Å apart.", "This is the lowest state found from six collinear starts. The list's distances and energies, per Mn, are from rougher runs with fewer k-points, on the structure relaxed from parallel spins. With the full k-points, and relaxed only where that promised a gain, this state lies 6.4 meV per Mn below parallel spins. Relaxing this order promised next to no gain, so its structure is the one to which the parallel start relaxed. The list leaves out further states, from +45 up."]}}